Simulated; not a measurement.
{"formula": "C2HAg2ClN2S2", "space_group": "P2_1/c", "property": "relaxed structure and formation energy", "method": {"name": "r²SCAN+rVV10", "program": "dft", "known_error": "On molecular and organic crystals with hydrogen in our tests, none with a Hubbard U, it put 14 formation energies 0.1 eV per atom below their measured enthalpies, and made volumes 5% too small, on average. Its competing phases and elements may have used any of our builds. Put on one zero, their energies agreed within 0.13 meV per atom in nine of ten, but about one magnetic run in fifty ended in another state."}, "notes": ["The hull is built from a list of measured and predicted phases of these elements, in the same method. Most of those were relaxed by a learned potential and then loosely by DFT, which in a few left the potential's cell as it was.", "In our tests the cohesive energies of 22 transition metals missed by 0.4 eV per atom on average, and a compound carries its elements' errors in proportion.", "An organic compound can lie far above the hull and still keep, since its bonds change only over high barriers.", "The groups are judged by their atoms' distances, and leave out bonds to metals.", "A label such as Ag1 counts that element's sites, in the structure's order.", "The formation energy is relative to fcc Ag, graphite, N₂ molecules, H₂ molecules, orthorhombic S₈ and Cl₂ molecules.", "Our list of phases has no other structure of this formula, so none was compared.", "r²SCAN+rVV10 puts Cu's and Ag's filled d levels too high, so such a compound's gap is typically 0.6 to 1.1 eV too narrow, and can close."], "structure": {"cell": {"a": 3.841, "b": 11.14, "c": 15.342, "beta": 91.96}, "sites": [["Ag", "4e", 0.0733, 0.0128, 0.4048], ["Ag", "4e", 0.386, 0.2117, 0.2266], ["C", "4e", 0.3927, 0.6451, 0.5987], ["C", "4e", 0.4501, 0.219, 0.5147], ["N", "4e", 0.3452, 0.1843, 0.4357], ["N", "4e", 0.4379, 0.2385, 0.8718], ["H", "4e", 0.2986, 0.5748, 0.6408], ["S", "4e", 0.3303, 0.645, 0.4873], ["S", "4e", 0.3868, 0.1407, 0.6091], ["Cl", "4e", 0.1047, 0.5506, 0.2686]], "relaxed_in": "r²SCAN+rVV10", "before_relaxation": {"source": "a measured one from the Crystallography Open Database", "space_group": "P2_1/c", "cell": {"a": 3.962, "b": 11.22, "c": 15.363, "beta": 91.77}, "sites": [["Ag", "4e", 0.0802, 0.0095, 0.3988], ["Ag", "4e", 0.3805, 0.206, 0.2226], ["C", "4e", 0.401, 0.649, 0.6011], ["C", "4e", 0.443, 0.2181, 0.5115], ["N", "4e", 0.344, 0.1824, 0.4341], ["N", "4e", 0.43, 0.2421, 0.8688], ["H", "4e", 0.3205, 0.5889, 0.6368], ["S", "4e", 0.3418, 0.649, 0.4906], ["S", "4e", 0.3841, 0.1397, 0.6073], ["Cl", "4e", 0.1051, 0.552, 0.2728]]}}, "values": {"formation_energy_eV_per_atom": 0.008, "energy_above_hull_meV_per_atom": 254, "cohesive_energy_eV_per_atom": 4.11, "band_gap_eV": 2.37, "gap_is_direct": false, "least_direct_gap_eV": 2.41, "density_g_per_cm3": 3.73, "volume_Å3_per_atom": 16.4, "magnetic_order": "none", "covalent_groups_of_non_metals_per_formula_unit": {"C2HN2S2": 1}, "dimensions_of_bonding": 3, "is_polar": false, "nearest_neighbours_Å": {"C–H": 1.09, "C–N": 1.3, "C–S": 1.72, "Ag–N": 2.22, "H–Cl": 2.54}, "neighbours": {"Ag1": "1 N at 2.22 Å, 2 S at 2.46 and 2.70 Å, 1 Cl at 2.76 Å and 1 Ag at 3.01 Å [AgNS₂Cl, with angles of 82 to 161°]", "Ag2": "1 N at 2.30 Å, 1 S at 2.44 Å and 2 Cl at 2.61 and 2.65 Å [AgNSCl₂, with angles of 94 to 123°]", "C1": "1 H at 1.09 Å, 1 N at 1.30 Å and 1 S at 1.72 Å (N–C–S 113°)", "C2": "1 N at 1.32 Å and 2 S at 1.72 and 1.73 Å", "N1 and N2": "1 C at 1.30 to 1.32 Å, 1 N at 1.36 Å (C–N–N 113°) and 1 Ag at 2.22 to 2.30 Å", "H": "1 C at 1.09 Å", "S1": "2 C at 1.72 and 1.73 Å (88° apart)", "S2": "1 C at 1.72 Å and 3 Ag (1 at 2.44, 1 at 2.46 and 1 at 2.70 Å)", "Cl": "1 H at 2.54 Å (bonded to another atom) and 3 Ag (1 at 2.61, 1 at 2.65 and 1 at 2.76 Å)"}, "lowest_mixture_of_other_formulas": [{"formula": "AgS2", "space_group": "Pa-3", "share_of_atoms": 0.275, "formation_energy_eV_per_atom": -0.093, "structure_is_by_analogy": true}, {"formula": "C", "share_of_atoms": 0.2}, {"formula": "N2", "space_group": "P4_2/mnm", "share_of_atoms": 0.175, "formation_energy_eV_per_atom": -0.047, "structure_is_from": "the Materials Project"}, {"formula": "NH4Cl", "space_group": "P-43m", "share_of_atoms": 0.15, "formation_energy_eV_per_atom": -0.706, "structure_is_from": "the Materials Project"}, {"formula": "AgCl", "space_group": "Fm-3m", "share_of_atoms": 0.133, "formation_energy_eV_per_atom": -0.673, "structure_is_from": "the Materials Project"}, {"formula": "Ag5S2Cl", "space_group": "Pna2_1", "share_of_atoms": 0.067, "formation_energy_eV_per_atom": -0.257, "structure_is_by_analogy": true}], "energy_above_that_mixture_meV_per_atom": 254}, "measured": ["Measured at 291 K: a = 3.962 Å, b = 11.220 Å, c = 15.363 Å and β = 91.77° (Guo et al., Zeitschrift für Kristallographie - New Crystal Structures 225, 39, 2010; COD 8102590). The relaxed volume is 3.9% smaller. In the measured cell, the relaxed fractional coordinates put every atom but H within 0.11 Å of its measured place, and every H within 0.20 Å. A measured place of H is often rough, above all where it was found with X-rays, which hardly see H and put it too near the atom that it is bonded to.", "Measured: volume 17.07 Å³/atom (291 K, diffraction)."], "notes_on_the_results": {"notes": ["DFT reaches this structure both by itself and after a learned potential has taken the relaxation's first steps. No distortion of lower symmetry was looked for, except any that an order of spins or orbitals brings, so the crystal may be unstable against one.", "Through its 1 N, 2 S and 1 Cl, Ag1 shares corners with 6 Ag (Ag–Cl/S–Ag 89 to 121°). Through its 1 N, 1 S and 2 Cl, Ag2 shares corners with 6 Ag (Ag–Cl/S–Ag 89 to 121°). That count leaves out C.", "The relaxed crystal is itself among the listed phases, and the Materials Project or the COD lists a sample in its space group.", "No moments survive from a start with parallel spins.", "The band gap is indirect, from Γ to the zone-boundary point k = (0, 0.5, 0). At their nearest, the two edges' k-points lie 0.28 Å⁻¹ apart. The least direct gap lies at a point near k = (0, 0.29, 0). Here k is in the reciprocal axes of the conventional cell."]}, "run_times": {"relaxation_and_ground_state": ["The learned potential PET-MAD, first guess at the structure, which DFT may not use (40 atoms): 19 s on 4 vCPUs (AMD EPYC).", "r²SCAN+rVV10 single point, 3 runs (40 atoms): from 12 s (12 k-points, spin-polarised) to 22 s (64 k-points) on 16 vCPUs (AMD EPYC), summing to 49 s.", "r²SCAN+rVV10 relaxation, 2 runs (40 atoms): 22 s (8 k-points, 8 steps) and 34 s (12 k-points, 10 steps) on 16 vCPUs (AMD EPYC).", "r²SCAN+rVV10 single point with band energies, 3 runs (40 atoms, 20 k-points): from 13 s (bands at 10 k-points) to 21 s (bands at 29 k-points) on 16 vCPUs (AMD EPYC), summing to 54 s.", "Together these used 44 vCPU-minutes."]}}